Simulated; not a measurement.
{"formula": "CuNiF4", "space_group": "Pc", "property": "Bader charges", "method": {"name": "r²SCAN+U (U = 3 eV on Cu and 2.4 eV on Ni), with Bader's analysis of the density", "program": "our DFT code", "known_error": "In our tests on over 100 crystals, our DFT code's and VASP's mean charges of an element differed by 0.01 e in the median, and by about 0.3 e at most, in perchlorates, where our DFT code's match a calculation with all the electrons."}, "notes": ["A Bader charge is not an oxidation state: in a salt it's usually smaller, and in an alloy it also counts how the atoms share the space.", "Our own script averages the atoms' charges, and gives any maximum of the density on a bond between two like atoms of a non-metal or metalloid to those atoms.", "The remaining notes are on the crystal's structure and ground state.", "In our tests on five chlorides and bromides, the gap in r²SCAN with a U was up to 1.5 eV too narrow. We have tested no fluoride, whose gap may be several eV too narrow.", "r²SCAN+U can choose the wrong magnetic order, or give one to a crystal that really has none.", "Where Cu is beyond divalent, the gap and the moments can be false: r²SCAN with a U gave both to LaCuO₃, whose films are paramagnetic metals (Wang et al., arXiv:2504.07369, 2025).", "With a U, an order of the d orbitals can distort a crystal far more than it really does."], "values": {"mean_charges_e": {"Cu": 1.46, "Ni": 1.51, "F": -0.74}, "mean_basin_volumes_Å3": {"Cu": 8.8, "Ni": 8.8, "F": 12.2}}, "structure": {"cell": {"a": 5.149, "b": 4.557, "c": 5.684, "beta": 93.23}, "sites": [["Cu", "2a", 0, 0.2504, 0], ["Ni", "2a", 0.4966, 0.2475, 0.7056], ["F", "2a", 0.1726, 0.0078, 0.712], ["F", "2a", 0.3313, 0.4812, 0.9618], ["F", "2a", 0.6667, 0.0101, 0.973], ["F", "2a", 0.8268, 0.4779, 0.7596]], "relaxed_in": "r²SCAN+U (U = 3 eV on Cu and 2.4 eV on Ni)", "starting_structure": "a calculated one from the Alexandria database"}, "ground_state": {"method": "r²SCAN+U", "program": "our DFT code", "energy_above_hull_meV_per_atom": 17, "magnetic_order": "antiferromagnetic"}, "notes_on_the_results": {"notes": ["The remaining notes are on the crystal's structure and ground state.", "The crystal's relaxation began in space group Pnc2 with 12 atoms in the primitive cell, and didn't keep that symmetry.", "Another structure of this formula, one built by analogy with a form of LiCoF₄, in space group P2_1/c, lies 16 meV per atom below the crystal."]}, "run_times": {"this_property": ["Our DFT code, r²SCAN+U single point with Bader charges (12 atoms, 280 k-points, spin-polarised): 70 s on 16 vCPUs (AMD EPYC)."]}}